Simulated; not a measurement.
{"formula": "Cs4Np3O10", "space_group": "I4/mmm", "property": "band gap", "method": {"name": "HSE06, without phonons or spin–orbit coupling", "program": "dft", "known_error": "We have no test on such magnets, and in our tests on four magnetic dioxides of actinides HSE06 missed the measured gap by 0.3 eV on average."}, "notes": ["The least direct gap is taken within one spin.", "HSE06 with spin–orbit coupling isn't set up here for magnets.", "Spin–orbit coupling, which is left out, splits a partly filled f shell, and may change this gap markedly.", "Coordinates of k are in the reciprocal axes of the conventional cell.", "The remaining notes are on the crystal's structure and ground state.", "A partly filled 5f shell has several states in r²SCAN, and a calculation can end in one that is up to 0.1 eV per atom above the lowest, with another gap and another ranking of the magnetic orders.", "The ground state's moments on neptunium are the spins alone, without the orbital moments that spin–orbit coupling brings. The real moments on neptunium, and their order, may be quite different, or they may vanish.", "r²SCAN can give a metal moments that are too large, or that the real one lacks, and can choose the wrong order."], "caution": "Some of these results are doubtful; see the notes after them.", "structure": {"cell": {"a": 4.374, "c": 32.757}, "sites": [["Cs", "4e", 0, 0, 0.2934], ["Cs", "4e", 0, 0, 0.4316], ["Np", "2a", 0, 0, 0], ["Np", "4e", 0, 0, 0.1353], ["O", "4c", 0, 0.5, 0], ["O", "4e", 0, 0, 0.0751], ["O", "4e", 0, 0, 0.1934], ["O", "8g", 0, 0.5, 0.1368]], "relaxed_in": "r²SCAN", "starting_structure": "a guess, made by putting other elements into a known structure and scaling its cell"}, "values": {"band_gap_eV": 0.14, "gap_type": "indirect", "valence_top_at": "zone-boundary point k = (0, 0, 1)", "conduction_bottom_at": "zone-boundary point k = (0.5, 0.5, 0)", "least_direct_gap_eV": 1.45, "least_direct_gap_at": "zone-boundary point k = (0.5, 0, 0.5)", "band_gap_with_spin_orbit_eV": null}, "ground_state": {"method": "r²SCAN", "program": "dft", "energy_above_hull_meV_per_atom": 65, "band_gap_eV": 0.0, "band_gap_with_spin_orbit_eV": 0.0, "magnetic_order": "ferromagnetic", "kind_of_order_is_decided_in_this_method": false}, "notes_on_the_results": {"notes": ["Both edges belong to the majority spin.", "HSE06's state is the lower of two that were found with the d or f orbitals filled differently, by 8 meV per atom.", "The remaining notes are on the crystal's structure and ground state.", "The magnetic order is undecided, since the lowest states are too close to rank with confidence.", "The magnetic order is in doubt, since the runs that ranked the orders may have filled the orbitals differently.", "r²SCAN puts the filled 5f levels of neptunium too high and the empty ones too low, which can close a gap, and then makes its magnetic order unreliable. Such salts are usually insulators, so the real crystal may well have a gap.", "Spin–orbit coupling takes the ground state's density of states at the Fermi level from 0.14 to 0.17 per eV per atom."]}, "run_times": {"this_property": ["HSE06 single point with band energies, 2 runs (17 atoms, 49 k-points, bands at 4 k-points, spin-polarised): 11 to 12 min each on 16 vCPUs (Intel Xeon).", "PBEsol+U single point, 2 runs (17 atoms, 25 k-points, spin-polarised): 24 to 26 s each on 4 vCPUs (Intel Xeon).", "PBEsol+U search for the lowest filling of the orbitals (17 atoms, 25 k-points, spin-polarised, light settings): 5.0 min on 4 vCPUs (Intel Xeon).", "Together these used 6.5 vCPU-hours."]}}